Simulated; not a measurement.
{"formula": "YCo2CP", "space_group": "Cmcm", "property": "electric field gradients and quadrupole couplings", "method": {"name": "r²SCAN", "program": "dft", "known_error": "In our tests on 74 crystals, none a known magnet or with a U, 83 quadrupole couplings lay typically 10% from the measured ones, but small ones can be far off, and in four salts with nearly degenerate d orbitals Fe's Mössbauer splittings were mostly 1.6 to 3 times too large."}, "notes": ["The gradients are for atoms at rest. Vzz is the tensor's principal value of largest size. A coupling is the size of eQVzz/h, for the isotope's tabulated quadrupole moment Q (Stone, IAEA, INDC(NDS)-0833, 2021).", "The gradients are those of the magnetic state, whose order, uneven filling of the orbitals or slight distortion can give a site a gradient or an asymmetry that the structure's symmetry forbids. Where it makes a site's atoms differ, the largest is given. An NQR line leaves out the hyperfine field of that order, which would split it.", "The remaining notes are on the crystal's structure and ground state.", "r²SCAN puts the magnetic metals Cr, Fe and Co too low in energy beside many of their compounds, so one that has been made can seem unstable, most of all where that element is among its competing phases."], "caution": "Some of these results are doubtful; see the notes after them.", "structure": {"cell": {"a": 3.659, "b": 10.411, "c": 6.585}, "sites": [["Y", "4c", 0, 0.4542, 0.25], ["Co", "8f", 0, 0.1664, 0.0552], ["C", "4a", 0, 0, 0], ["P", "4c", 0, 0.7301, 0.25]], "relaxed_in": "r²SCAN", "starting_structure": "a calculated one, made by putting other elements into a structure from the Materials Project or the Crystallography Open Database and relaxing it with the learned potential PET-OMat"}, "values": {"sites": {"Y": {"Vzz_1e21_V_per_m2": 5.24, "asymmetry": 0.57}, "Co": {"Vzz_1e21_V_per_m2": 2.41, "asymmetry": 0.85, "Vzz_axis": "along b", "isotope": "59Co", "quadrupole_coupling_size_MHz": 24.5, "highest_NQR_line_MHz": 4.85}, "C": {"Vzz_1e21_V_per_m2": -2.38, "asymmetry": 0.68}, "P": {"Vzz_1e21_V_per_m2": -0.39, "asymmetry": 0.58}}}, "ground_state": {"method": "r²SCAN", "program": "dft", "energy_above_hull_meV_per_atom": 110, "magnetic_order": "antiferromagnetic"}, "notes_on_the_results": {"notes": ["By Löwdin's projections, Co's d orbitals hold 7.88 electrons, and dxy + dx²−y² − (dxz + dyz)/2 − dz² is +0.27, with z along the axis of Vzz. These counts move charge from anions to cations, so they compare only between sites with like neighbours, and to about 0.03 electron. A positive imbalance makes Vzz more positive, but uneven p orbitals, which aren't counted, often outweigh it.", "At Y, C and P, a coarser mesh of k-points may change the gradient by up to a quarter, or by 0.04 × 10²¹ V/m² where it is small.", "Where the asymmetry is near 1, Vzz's sign and axis say little.", "The remaining notes are on the crystal's structure and ground state.", "DFT often gives a metal weak moments that the real one lacks, so this one's may not be real."]}, "run_times": {"this_property": ["r²SCAN single point with electric field gradients, 2 runs (20 atoms, spin-polarised): 66 s (352 k-points) and 1.9 min (728 k-points) on 16 vCPUs (AMD EPYC).", "r²SCAN single point (20 atoms, 400 k-points, spin-polarised): 99 s on 16 vCPUs (AMD EPYC).", "Together these used 74 vCPU-minutes."]}}